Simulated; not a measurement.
{"title": "First ligand exchange, on hydroxylated α-Al₂O₃(0001), with 15.3 bridging OH per nm²: Pd(hfac)₂ binds at O–H and loses hfac as Hhfac", "sort": "first ligand exchange", "process": "Steps of this sort occur in a precursor's half-cycle of atomic layer deposition. These molecules and this surface are one of many combinations that were calculated for comparison, and need not be a working process.", "equation": "O–H* + Pd(hfac)₂ → O–Pd(hfac)* + Hhfac", "notation": "A star marks what is bound to the surface. hfac is hexafluoroacetylacetonato.", "surface": "hydroxylated α-Al₂O₃(0001), with 15.3 bridging OH per nm²", "molecules": ["Pd(hfac)₂, bis(hexafluoroacetylacetonato)palladium", "Hhfac, hexafluoroacetylacetone (enol)"], "series": [{"series": "on several surfaces: Pd(hfac)₂ binds at X–H and loses hfac as Hhfac", "what_changes": "the surface", "here": "hydroxylated α-Al₂O₃(0001), with 15.3 bridging OH per nm²"}, {"series": "on hydroxylated α-Al₂O₃(0001), with 15.3 bridging OH per nm²: M(hfac)₂ binds at O–H and loses hfac as Hhfac", "what_changes": "the central atom M", "here": "Pd"}, {"series": "on hydroxylated α-Al₂O₃(0001), with 15.3 bridging OH per nm²: PdL₂ binds at O–H and loses L as HL", "what_changes": "the ligand L", "here": "hfac"}], "method": {"slab": "The slab was cut from the bulk crystal, with 4 Al–O₃–Al layers, of which the lowest is held. Each outer Al was replaced by three H. Its back is bare and relaxed. The cell has r²SCAN+rVV10's own lattice constants. For this record DFT relaxed all but the 35 held atoms of the slab's 154 (Al₄₉H₂₁O₈₄), in a periodic cell of 12.58 by 12.58 Å at 120° (1.37 nm²) that is 27.5 Å high. Any DFT that went into making the slab beforehand, as for its lattice constants, was done in our DFT code, another plane-wave PAW code.", "dft": "Plane-wave PAW DFT in VASP 6.6.1, with a cutoff of 500 eV, the Γ point alone, Gaussian smearing of 0.01 eV and a dipole correction. Each gas is one molecule in a box, at the same cutoff. The PAW datasets are VASP's Al, C_GW_new, F_GW_new, H_GW, O_GW_new and Pd_sv_GW, whose projectors are applied in real space on slabs. Structures were converged on r²SCAN+rVV10's own forces, to 0.03 eV/Å unless a doubt says otherwise, by our optimiser, in which a learned potential only chooses the next point, or for some of this step's minima by a preconditioned L-BFGS on DFT's forces alone. Each energy is then a single point from a fresh start, with its total moment held at a whole number. Where a closed shell on a slab had orbitals that polarise easily, or a narrow gap, a start with opposed moments was tried too, and a triplet if that won, if the gap was narrow or, in r²SCAN+rVV10, if one atom had filled and empty levels close together. A molecule with a small gap was tried at other total moments. Other methods began from r²SCAN+rVV10's moments, and on a slab kept an open shell's total. The lowest state is given, and that search can miss a lower one. The values in HSE06-D3(BJ), rev-vdW-DF2 and RPBE are such single points on r²SCAN+rVV10's structures, and not those methods' own minima or saddles. RPBE has no dispersion term, so can put a state that dispersion binds, as it does a large adsorbed molecule, far too high. Short launches in RPBE start each run, seed its spins, and print the charges of r²SCAN+rVV10's orbitals, which they then hold still. Their energies and forces, of which VASP can warn, aren't used.", "search": "Paths were searched with the potential PET-MAD (PET-MAD-S 1.6, learned from r²SCAN without spin), with D3(BJ) added. From 28 choices of reacting atoms it relaxed 211 poses with the bonds half made, tried to climb from 32 of them to saddles, and drove the bonds from 20 other starts, and found 14 paths, repeats included. The choices were of these sorts: at an OH bonded to two Al, with that group's own hydrogen; at an OH bonded to two Al, with the proton of a neighbour, an OH bonded to two Al; at an OH bonded to two Al, with that group's own hydrogen, from a start that also touches an OH bonded to two Al. A second learned potential made 192 further searches for saddles and relaxed 200 poses of the adsorbed gas. 5 of the lowest paths were then tried in DFT. The record gives one that runs downhill from the gas if there is one, and otherwise the lowest, preferring those without side reactions. Each saddle has a negative curvature in DFT, and was followed down on both sides. A lower path, or another reaction altogether, may exist. Any barrier between the gas and the path's start wasn't searched for in DFT.", "zero_point_terms": "They are harmonic, from the vibrations of 14 atoms at and around the reacting bonds, with all the others held. Each is for r²SCAN+rVV10's own states, and needn't suit a method whose value is between others. None is given for a value whose free molecule isn't wholly among those atoms. DFT's are from central differences of 0.03 Å, which soften the turning of an X–H, so that a free H₂'s or HF's reads up to about 200i cm⁻¹. "}, "known_errors": ["This sort of step missed our check against measurements. Against 4 measured apparent activation energies, of silanes with silica's OH and of water with Al–CH₃, with zero-point terms added, r²SCAN+rVV10 was off by 0.27 eV on average (31% of their mean size), and too low in 2. On the same structures the error was 0.26 eV (30%) in HSE06-D3(BJ), 0.28 eV (33%) in rev-vdW-DF2, 0.48 eV (56%) in RPBE. Of 5 differences over 0.3 eV between those cases, r²SCAN+rVV10 had the right sign in 3, and was off by 0.45 eV (55%) on average. One reference was measured in supercritical CO₂, and one is our slope through two measured rates. No barrier of a metal precursor, or on a nitride, was checked. As a rough test of energies, one molecule's ligand exchanges in r²SCAN+rVV10 released this share of a whole cycle's measured heat, which includes the film's condensation: 72% for Al₂O₃. These checks, and any counts of repeated searches, are from calculations in our DFT code, another code. On our DFT code's structures for 81 cases, VASP's barriers and energies differed from that code's by a mean 0.016 eV in r²SCAN+rVV10 (1.4% of their mean size), by 0.009 eV or less in HSE06-D3(BJ) and RPBE (under 1%), and by 0.031 eV in rev-vdW-DF2 (3%). In the 38 quickest of 64 cases that were repeated whole, r²SCAN+rVV10's values differed by a median 0.013 eV (1%). But three of those searches ended with another path or site, and had values up to fourfold, or 1.5 eV, apart.", "In 97 random steps of this kind, searched with one potential, a second search with twice the tries found a path more than 0.1 eV lower, or one with no barrier, in 16, where barriers averaged 0.9 eV. Three slower ones hadn't ended, and neither search can find a mechanism that wasn't among its routes.", "In our DFT code, a finer k-mesh moved barriers and reaction energies by under 0.01 eV on average (under 1%), and by 0.17 eV at most.", "Energies are electronic ones, extrapolated to no smearing, with no zero-point, thermal or entropy terms and no spin–orbit coupling. They hold for this slab and coverage, and the slab's size wasn't varied for this case."], "doubts": ["Some of these results are doubtful; see the notes after them."], "reacting_bonds": {"site_and_mechanism": "at an OH bonded to two Al, with that group's own hydrogen, from a start that also touches an OH bonded to two Al", "bonds_to_form": ["H135–O175", "Pd155–O114"], "bonds_to_break": ["O114–H135"], "pairs_that_the_search_drew_together": ["Pd155–O128"], "bonds_free_to_break_or_stay": ["Pd155–O175", "Pd155–O182"]}, "outcome": "Two saddles were found on the path. The path's largest rise is from the adsorbed complex to the products apart.", "values": [{"quantity": "barrier"}, {"quantity": "saddle's energy from the gas"}, {"quantity": "reverse barrier, out of an earlier well"}, {"quantity": "largest rise", "definition": "Each method's own largest rise from one state to a later one, between the reactants and the products, among the states that it calculated. In r²SCAN+rVV10 it's from the adsorbed complex to the products apart.", "eV": {"r²SCAN+rVV10": 3.46, "HSE06-D3(BJ)": 3.03, "rev-vdW-DF2": 3.08, "RPBE": 2.76}, "agreement": "The slab's 3 methods with dispersion span 0.43 eV, or 12% of r²SCAN+rVV10's value."}, {"quantity": "adsorption energy", "definition": "The energy of the adsorbed complex less that of the reactants apart. It's negative where the gas binds, before it reacts. Only places near the reacting sites were searched.", "eV": {"r²SCAN+rVV10": -1.78, "HSE06-D3(BJ)": -1.59, "rev-vdW-DF2": -1.41, "RPBE": 0.97}, "agreement": "The slab's 3 methods with dispersion agree on the sign, and span 0.37 eV, or 21% of r²SCAN+rVV10's value. RPBE, without dispersion, has the opposite sign to r²SCAN+rVV10."}, {"quantity": "reaction energy", "definition": "The energy of the products apart less that of the reactants apart. It's negative where the step releases energy. The surface after was relaxed from this path's end, and may not be in its lowest form.", "eV": {"r²SCAN+rVV10": 1.68, "HSE06-D3(BJ)": 1.44, "rev-vdW-DF2": 1.67, "RPBE": 2.42}, "agreement": "The slab's 3 methods with dispersion agree on the sign, and span 0.24 eV, or 14% of r²SCAN+rVV10's value. RPBE, without dispersion, has the same sign as r²SCAN+rVV10."}, {"quantity": "reaction energy to the lowest product found", "definition": "The same equation's energy, to the lowest product of a separate search over sites and conformers, which a learned potential proposed and DFT relaxed. No path to that product was calculated. This case's series take this value. Its route or site, before it relaxed: at an OH bonded to two Al, with the proton of a neighbour, an OH bonded to two Al.", "eV": {"r²SCAN+rVV10": 0.28, "HSE06-D3(BJ)": 0.12, "rev-vdW-DF2": 0.28, "RPBE": 0.76}, "agreement": "The slab's 3 methods with dispersion agree on the sign, and span 0.16 eV, or 57% of r²SCAN+rVV10's value. RPBE, without dispersion, has the same sign as r²SCAN+rVV10."}, {"quantity": "reaction energy before anything leaves", "definition": "The energy of the path's end less that of the reactants apart.", "eV": {"r²SCAN+rVV10": 0.01, "HSE06-D3(BJ)": 0.17, "rev-vdW-DF2": 0.28, "RPBE": 2.65}, "agreement": "The slab's 3 methods with dispersion agree on the sign, and span 0.27 eV."}, {"quantity": "desorption energy of what leaves", "definition": "The energy of the products apart less that of the path's end. It includes the surface's relaxation afterwards, and no barrier to it was searched for.", "eV": {"r²SCAN+rVV10": 1.67, "HSE06-D3(BJ)": 1.27, "rev-vdW-DF2": 1.39, "RPBE": -0.23}, "agreement": "The slab's 3 methods with dispersion agree on the sign, and span 0.40 eV, or 24% of r²SCAN+rVV10's value. RPBE, without dispersion, has the opposite sign to r²SCAN+rVV10."}], "notes": ["The first search's path had its top at +0.24 eV from the reactants apart in r²SCAN+rVV10, and a saddle at which none of the step's bonds was clearly changing. So the search was repeated from another seed. That gave a path whose saddles and end reach +0.24 eV, and whose last energy, with any further reactions, is +0.28 eV. It was less sound or not clearly better, so this record gives the first. The first's last energy is +1.68 eV.", "HSE06-D3(BJ)'s exact exchange is on VASP's coarser grid (PRECFOCK = Fast). "], "states": {"about": "All of these are r²SCAN+rVV10's, unless a key names another method. An atom's number is its place in the cell, and a bonded neighbour is any atom within about 1.3 times the sum of the covalent radii, which at a saddle can be a mere contact. Energies count from the surface before the step, with any arriving gas far away. An imaginary wavenumber is from DFT's curvature along a direction that the optimiser's model gave, so its size is roughly a lower limit. Stiff vibrations are the harmonic ones above 1300 cm⁻¹, of the atoms around the reacting bonds alone. A slab's gap and edges are those of the whole thin slab at its k-points, surface states and underside included, so they aren't the material's own. Where a molecule has no bound empty level, its LUMO is a state of its box. The dipole is the whole cell's, and is positive where its positive end is on top. Bader's charges are from VASP's smooth valence density, in basins that critic2 found, and in tests lay up to 0.23 e from those of our DFT code (about 6% of Si's, and 10% of H's). Bader's charges are left out where their basins were doubtful, and on a slab with covalent bonds between like atoms, where their signs can mislead. Hirshfeld's are on another scale, and are usually several times smaller. ", "in_order": [{"state": "the surface before the step", "is": "a minimum", "lengths_Å": {"O114–H135": 0.96}, "stiff_vibrations_per_cm": [3584, 3805], "bonded_neighbours_Å": {"H135": "O114 0.96"}, "bader_charges_e": {"O114": -1.45, "O128": -1.52, "H135": 0.61}, "hirshfeld_charges_e": {"O114": -0.26, "O128": -0.3, "H135": 0.15}, "gap_eV": {"r²SCAN+rVV10": 4.96, "HSE06-D3(BJ)": 5.6}, "band_edges_from_the_vacuum_eV": {"r²SCAN+rVV10": {"highest_filled": -5.57, "lowest_empty": -0.6}, "HSE06-D3(BJ)": {"highest_filled": -6.36, "lowest_empty": -0.76}}, "dipole_e_Å": 0.85}, {"state": "the arriving gas", "is": "a molecule of PdC₁₀H₂O₄F₁₂", "lengths_Å": {"Pd155–O175": 1.98, "Pd155–O182": 1.98}, "stiff_vibrations_per_cm": [1472, 1586], "bonded_neighbours_Å": {"Pd155": "O161 1.98, O182 1.98, O175 1.98, O168 1.98", "O175": "C174 1.26, Pd155 1.98", "O182": "C177 1.26, Pd155 1.98"}, "hirshfeld_charges_e": {"O175": -0.2, "O182": -0.2}, "homo_lumo_gap_eV": {"r²SCAN+rVV10": 2.76, "HSE06-D3(BJ)": 3.84}}, {"state": "the adsorbed complex", "is": "a minimum off the path, the lowest that was found with the gas whole, which may lie at another site", "energy_eV": -1.78, "lengths_Å": {"Pd155–O175": 2.0, "Pd155–O182": 1.99, "F165–H144": 2.04, "Pd155–H141": 2.64}, "stiff_vibrations_per_cm": [1473, 1591, 3565, 3792], "bonded_neighbours_Å": {"H141": "O121 0.96", "H144": "O124 0.96", "Pd155": "O161 1.98, O182 1.99, O168 2.00, O175 2.00", "F165": "C164 1.34", "O175": "C174 1.27, Pd155 2.00", "O182": "C177 1.26, Pd155 1.99"}, "bader_charges_e": {"H141": 0.61, "H144": 0.66, "Pd155": 1.04, "F165": -0.67, "O175": -1.09, "O182": -1.08, "sum over the atoms from the gas": -0.06}, "hirshfeld_charges_e": {"H141": 0.1, "H144": 0.12, "F165": -0.05, "O175": -0.18, "O182": -0.18}, "gap_eV": {"r²SCAN+rVV10": 1.93, "HSE06-D3(BJ)": 3.12}, "dipole_e_Å": 0.52}, {"state": "the path's start", "is": "a minimum", "energy_eV": -1.65, "lengths_Å": {"H135–O175": 3.33, "Pd155–O114": 3.34, "O114–H135": 0.97, "Pd155–O128": 2.91, "Pd155–O175": 2.0, "Pd155–O182": 1.99}}, {"state": "saddle 1", "is": "a saddle", "energy_eV": -0.52, "lengths_Å": {"H135–O175": 2.81, "Pd155–O114": 2.47, "O114–H135": 0.97, "Pd155–O128": 2.11, "Pd155–O175": 2.27, "Pd155–O182": 1.98}, "angles_deg": {"O114–H135–O175": 82, "Pd155–O175–H135": 73, "H135–O114–Pd155": 120, "O175–Pd155–O114": 74, "O182–Pd155–O114": 95}, "stiff_vibrations_per_cm": [1480, 1604, 3306, 3695], "bonded_neighbours_Å": {"H135": "O114 0.97", "Pd155": "O182 1.98, O161 2.04, O128 2.11, O175 2.27", "O175": "C174 1.25, Pd155 2.27", "O182": "C177 1.27, Pd155 1.98"}, "bader_charges_e": {"O114": -1.46, "O128": -1.39, "H135": 0.65, "Pd155": 1.06, "O175": -1.14, "O182": -1.06}, "hirshfeld_charges_e": {"O114": -0.27, "O128": -0.23, "H135": 0.12, "O175": -0.18, "O182": -0.19}, "gap_eV": {"r²SCAN+rVV10": 1.25, "HSE06-D3(BJ)": 2.88}, "dipole_e_Å": 0.04, "other_bonds_since_the_reactants": "Pd155–O168 parted"}, {"state": "intermediate 1", "is": "a minimum", "energy_eV": -0.82, "lengths_Å": {"H135–O175": 3.03, "Pd155–O114": 2.07, "O114–H135": 0.97, "Pd155–O128": 2.04, "Pd155–O175": 2.8, "Pd155–O182": 2.0}, "stiff_vibrations_per_cm": [1507, 1672, 3240, 3632], "bonded_neighbours_Å": {"H135": "O114 0.97", "Pd155": "O182 2.00, O161 2.03, O128 2.04, O114 2.07", "O175": "C174 1.23", "O182": "C177 1.27, Pd155 2.00"}, "bader_charges_e": {"O114": -1.36, "O128": -1.39, "H135": 0.66, "Pd155": 1.05, "O175": -1.17, "O182": -1.1}, "hirshfeld_charges_e": {"O114": -0.22, "O128": -0.23, "H135": 0.13, "O175": -0.22, "O182": -0.21}, "gap_eV": {"r²SCAN+rVV10": 1.64, "HSE06-D3(BJ)": 3.31}, "dipole_e_Å": -0.3, "other_bonds_since_the_reactants": "Pd155–O168 parted"}, {"state": "saddle 2", "is": "a saddle", "energy_eV": 0.24, "lengths_Å": {"H135–O175": 1.0, "Pd155–O114": 1.96, "O114–H135": 2.22, "Pd155–O128": 2.01, "Pd155–O175": 3.11, "Pd155–O182": 2.03}, "angles_deg": {"O114–H135–O175": 152, "Pd155–O175–H135": 17, "H135–O114–Pd155": 63, "O175–Pd155–O114": 72, "O182–Pd155–O114": 92}, "stiff_vibrations_per_cm": [1405, 1457, 1642, 3156, 3174], "bonded_neighbours_Å": {"H135": "O175 1.00", "Pd155": "O114 1.96, O128 2.01, O182 2.03, O161 2.06", "O175": "H135 1.00, C174 1.30", "O182": "C177 1.24, Pd155 2.03"}, "hirshfeld_charges_e": {"O114": -0.33, "O128": -0.23, "H135": 0.11, "O175": -0.11, "O182": -0.17}, "gap_eV": {"r²SCAN+rVV10": 1.66, "HSE06-D3(BJ)": 2.72}, "dipole_e_Å": 0.26, "other_bonds_since_the_reactants": "Pd155–O168 parted"}, {"state": "the path's end", "is": "a minimum", "energy_eV": 0.01, "lengths_Å": {"H135–O175": 1.01, "Pd155–O114": 1.96, "O114–H135": 2.95, "Pd155–O128": 2.0, "Pd155–O175": 3.01, "Pd155–O182": 2.02}, "stiff_vibrations_per_cm": [1351, 1437, 1630, 2878, 3158], "bonded_neighbours_Å": {"H135": "O175 1.01", "Pd155": "O114 1.96, O128 2.00, O182 2.02, O161 2.06", "O175": "H135 1.01, C174 1.30", "O182": "C177 1.24, Pd155 2.02"}, "bader_charges_e": {"O114": -1.28, "O128": -1.37, "H135": 0.62, "Pd155": 0.97, "O175": -1.18, "O182": -1.1}, "hirshfeld_charges_e": {"O114": -0.33, "O128": -0.23, "H135": 0.1, "O175": -0.1, "O182": -0.17}, "gap_eV": {"r²SCAN+rVV10": 1.7, "HSE06-D3(BJ)": 2.76}, "dipole_e_Å": 0.26, "other_bonds_since_the_reactants": "Pd155–O168 parted"}, {"state": "the surface after the step", "is": "a minimum", "lengths_Å": {"Pd155–O114": 1.93, "Pd155–O128": 2.06}, "stiff_vibrations_per_cm": [3274], "bonded_neighbours_Å": {"Pd155": "O114 1.93, O161 2.02, O128 2.06"}, "bader_charges_e": {"O114": -1.26, "O128": -1.36, "Pd155": 0.93}, "hirshfeld_charges_e": {"O114": -0.32, "O128": -0.22}, "gap_eV": {"r²SCAN+rVV10": 1.35, "HSE06-D3(BJ)": 2.71}, "band_edges_from_the_vacuum_eV": {"r²SCAN+rVV10": {"highest_filled": -6.0, "lowest_empty": -4.65}, "HSE06-D3(BJ)": {"highest_filled": -6.85, "lowest_empty": -4.13}}, "dipole_e_Å": 0.2, "other_bonds_since_the_reactants": "Pd155–O168 parted"}, {"state": "the leaving gas", "is": "a molecule of C₅H₂O₂F₆", "lengths_Å": {"H135–O175": 1.02}, "stiff_vibrations_per_cm": [1378, 1550, 1648, 2755], "bonded_neighbours_Å": {"H135": "O175 1.02", "O175": "H135 1.02, C174 1.30", "O182": "C177 1.24"}, "bader_charges_e": {"H135": 0.69, "O175": -1.2, "O182": -1.13}, "hirshfeld_charges_e": {"H135": 0.13, "O175": -0.14, "O182": -0.19}, "homo_lumo_gap_eV": {"r²SCAN+rVV10": 3.7, "HSE06-D3(BJ)": 4.6}}]}, "structures": {"about": "Positions in Å of the reacting groups and the atoms that hold them, with the vacuum along +z. The slab is periodic in its plane, so two bonded atoms may be printed a cell apart. The minima and saddles are r²SCAN+rVV10's."}, "notes_on_the_results": {"doubts": ["In saddle 2 the molecule comes within 2.5 Å of its periodic image, so the values are those of a crowded layer.", "At saddle 2 none of the step's own bonds is clearly forming or breaking: each is either well beyond a bond's length or little changed by the unstable mode, in which H135 moves most. So it's either a very loose saddle or that of another motion on the way, such as a group's turning. Values that rest on it are this path's, and a better path may lie lower.", "This path's product lies 1.4 eV above the lowest that was found in r²SCAN+rVV10, so the rise to it is this path's alone, and the step's may be far lower."]}, "run_times": ["search for the step's paths with the learned potential PET-MAD and D3(BJ), 2 runs (183 atoms): 10,999 to 22,502 s each on 16 vCPUs (AMD EPYC).", "first guesses at the step's saddles with the learned potential PET-MAD and D3(BJ), 2 runs (183 atoms): 767 to 988 s each on 16 vCPUs (AMD EPYC).", "searches for saddles and their ends with a learned potential, and not DFT, 6 runs (183 atoms): 54 to 834 s each on one shared H100.", "turning groups about their bonds, with no energies, 2 runs: 3 to 4 s each on 4 vCPUs (Intel Xeon).", "relaxations with a learned potential, and not DFT, 3 runs (168 to 183 atoms): 38 to 47 s each on one shared H100.", "checks of the proposed structures with the learned potential PET-MAD and D3(BJ), 3 runs (183 atoms): 117 to 3,809 s each on 8 vCPUs (AMD EPYC, Intel Xeon).", "r²SCAN+rVV10 relaxation in VASP, with the learned potential PET-MAD choosing the steps, 21 runs (154 to 183 atoms): 467 to 3,781 s each on 32 vCPUs (AMD EPYC, Intel Xeon).", "r²SCAN+rVV10 single point in VASP, after a rough start in RPBE, 38 runs (154 to 183 atoms): 356 to 3,720 s each on 32 vCPUs (AMD EPYC, Intel Xeon).", "r²SCAN+rVV10 relaxation of a molecule in VASP, with the learned potential PET-MAD choosing the steps, 6 runs (15 to 29 atoms): 284 to 4,992 s each on 8 vCPUs (AMD EPYC, Intel Xeon).", "r²SCAN+rVV10 single point of a molecule in VASP, after a rough start in RPBE, 4 runs (15 to 29 atoms): 276 to 1,504 s each on 8 vCPUs (AMD EPYC, Intel Xeon).", "r²SCAN+rVV10 search for saddles and their ends in VASP, with the learned potential PET-MAD choosing the steps, 6 runs (183 atoms): 6,848 to 36,544 s each on 32 vCPUs (AMD EPYC, Intel Xeon).", "search for the lowest product with the learned potential PET-MAD and D3(BJ) (183 atoms): 862 s on 16 vCPUs (AMD EPYC).", "relaxations with the learned potential PET-MAD and D3(BJ) (168 atoms): 257 s on 16 vCPUs (AMD EPYC).", "rev-vdW-DF2 single point in VASP, after a rough start in RPBE, 14 runs (154 to 183 atoms): 313 to 1,479 s each on 16 vCPUs (AMD EPYC, Intel Xeon).", "RPBE single point in VASP, after a rough start in RPBE, 14 runs (154 to 183 atoms): 199 to 1,016 s each on 16 vCPUs (AMD EPYC, Intel Xeon).", "HSE06-D3(BJ) single point in VASP, after a rough start in RPBE, 14 runs (154 to 183 atoms): 426 to 11,024 s each on 32 vCPUs (AMD EPYC, Intel Xeon).", "rev-vdW-DF2 single point of a molecule in VASP, after a rough start in RPBE, 3 runs (15 to 29 atoms): 261 to 1,145 s each on 8 vCPUs (AMD EPYC, Intel Xeon).", "RPBE single point of a molecule in VASP, after a rough start in RPBE, 3 runs (15 to 29 atoms): 116 to 1,206 s each on 8 vCPUs (AMD EPYC, Intel Xeon).", "HSE06-D3(BJ) single point of a molecule in VASP, after a rough start in RPBE, 3 runs (15 to 29 atoms): 58 to 1,752 s each on 8 vCPUs (Intel Xeon).", "r²SCAN+rVV10 force constants by finite differences in VASP, 13 runs (154 to 183 atoms): 3,928 to 17,105 s each on 32 vCPUs (AMD EPYC, Intel Xeon).", "r²SCAN+rVV10 force constants by finite differences in VASP, 3 runs (15 to 29 atoms): 2,114 to 10,553 s each on 8 vCPUs (AMD EPYC, Intel Xeon).", "r²SCAN+rVV10 relaxation in VASP, by a preconditioned L-BFGS, 7 runs (154 to 168 atoms): 1,697 to 13,467 s each on 32 vCPUs (AMD EPYC, Intel Xeon).", "r²SCAN+rVV10 relaxation of a molecule in VASP, by a preconditioned L-BFGS (15 atoms): 668 s on 8 vCPUs (AMD EPYC)."]}